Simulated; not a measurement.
{"formula": "Hf2TiNi3", "space_group": "Pmmn", "property": "plasma frequency and Fermi velocity", "method": {"name": "r²SCAN", "program": "The DFT code and BoltzTraP2 26.3.1", "known_error": "In our tests on 28 metals, its plasma frequencies missed the measured ones by 13% in the median and were mostly too high, most of all in the magnets Fe and FeSn, at 1.7 and 2.6 times the measured."}, "notes": ["BoltzTraP2 interpolated the bands from 1352 irreducible k-points. The sums over the Fermi surface are at 300 K, without spin–orbit coupling. The plasma frequency is Drude's, unscreened. All electrons are taken to have one mean free path λ, which isn't calculated. Correlations that make electrons heavier are left out."], "structure": {"origin_choice": 2, "cell": {"a": 3.988, "b": 13.876, "c": 3.286}, "sites": [["Hf", "4e", 0.25, 0.5764, 0.2309], ["Ti", "2a", 0.25, 0.25, 0.781], ["Ni", "2b", 0.25, 0.75, 0.7198], ["Ni", "4e", 0.25, 0.118, 0.2732]], "relaxed_in": "r²SCAN", "starting_structure": "a calculated one from the Alexandria database"}, "values": {"plasma_frequency_eV": 3.56, "rms_fermi_velocity_1e5_m_per_s": 3.46, "resistivity_times_mean_free_path_1e-16_ohm_m2": 14.6, "lowest_plasma_frequency_eV": 2.13, "highest_plasma_frequency_eV": 4.99, "resistivity_times_mean_free_path_along_best_axis_1e-16_ohm_m2": 7.4, "resistivity_times_mean_free_path_along_worst_axis_1e-16_ohm_m2": 35.5}, "ground_state": {"method": "r²SCAN", "program": "dft", "energy_above_hull_meV_per_atom": 15, "magnetic_order": "none"}, "notes_on_the_results": {"notes": ["The plasma frequency is 4.99 eV along c, 2.93 along a and 2.13 along b, with a root mean square of 3.56. On their own k-mesh, these sums have 0.61 states per eV and atom at the Fermi level.", "The resistivity times λ is 7.40 × 10⁻¹⁶ Ω m² along c, 23.4 along a and 35.5 along b, with a harmonic mean of 14.6."]}, "run_times": {"this_property": ["r²SCAN single point with band energies, 8 runs (12 atoms, 224 k-points): from 15 s (bands at 88 k-points) to 35 s (bands at 320 k-points) on 16 vCPUs (AMD EPYC), summing to 3.9 min.", "BoltzTraP2, band interpolation and Boltzmann transport, 4 runs (12 atoms, 14 bands): from 4 s (88 irreducible k-points) to 11 s (1,352 irreducible k-points) on 4 vCPUs (AMD EPYC), summing to 24 s.", "Together these used 63 vCPU-minutes."]}}